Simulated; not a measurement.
{"formula": "Nb4GeSiC2", "space_group": "P-6m2", "property": "relaxed structure and formation energy", "method": {"name": "r²SCAN", "program": "dft", "known_error": "On alloys and other crystals with few anions or none in our tests, it missed measured formation enthalpies by 0.05 eV per atom and volumes by 1.5% on average. Its competing phases and elements may have used any of our builds. Put on one zero, their energies agreed within 0.13 meV per atom in nine of ten, but about one magnetic run in fifty ended in another state."}, "notes": ["A learned potential took the relaxation's first steps, and DFT finished it. No distortion of lower symmetry was looked for, except any that an order of spins or orbitals brings, so the crystal may be unstable against one.", "The hull is built from a list of measured and predicted phases of these elements, in the same method. Most of those were relaxed by a learned potential and then loosely by DFT, which in a few left the potential's cell as it was.", "In our tests the cohesive energies of 22 transition metals missed by 0.4 eV per atom on average, and a compound carries its elements' errors in proportion.", "The states at the Fermi level are averaged over about 0.1 eV.", "A label such as Nb1 counts that element's sites, in the structure's order.", "Our list of phases has no other structure of this formula, so none was compared."], "structure": {"cell": {"a": 3.248, "c": 12.382}, "sites": [["Nb", "2g", 0, 0, 0.3486], ["Nb", "2h", "1/3", "2/3", 0.1583], ["Ge", "1a", 0, 0, 0], ["Si", "1d", "1/3", "2/3", 0.5], ["C", "2i", "2/3", "1/3", 0.2524]], "relaxed_in": "r²SCAN", "before_relaxation": {"source": "a calculated one from the Open Quantum Materials Database", "space_group": "P-6m2", "cell": {"a": 3.247, "c": 12.537}, "sites": [["Nb", "2g", 0, 0, 0.3483], ["Nb", "2h", "1/3", "2/3", 0.1589], ["Ge", "1a", 0, 0, 0], ["Si", "1d", "1/3", "2/3", 0.5], ["C", "2i", "2/3", "1/3", 0.2526]]}}, "values": {"formation_energy_eV_per_atom": -0.602, "energy_above_hull_meV_per_atom": 34, "cohesive_energy_eV_per_atom": 6.79, "band_gap_eV": 0.0, "states_at_fermi_level_per_eV_per_atom": 0.33, "unenhanced_sommerfeld_coefficient_mJ_per_K2_per_mol_of_atoms": 0.77, "density_g_per_cm3": 7.28, "volume_Å3_per_atom": 14.14, "magnetic_order": "none", "dimensions_of_bonding": 3, "is_polar": false, "nearest_neighbours_Å": {"Nb–C": 2.21, "Nb–Si": 2.65, "Nb–Ge": 2.71}, "neighbours": {"Nb1": "3 C at 2.22 Å, 3 Si at 2.65 Å and 9 Nb (3 at 3.01 and 6 at 3.25 Å)", "Nb2": "3 C at 2.21 Å, 3 Ge at 2.71 Å and 9 Nb (3 at 3.01 and 6 at 3.25 Å)", "Ge": "6 Nb at 2.71 Å [trigonal prism]", "Si": "6 Nb at 2.65 Å [trigonal prism]", "C": "6 Nb (3 at 2.21 and 3 at 2.22 Å) [CNb₆ octahedron, angles 86 to 95°]"}, "shortest_distances_of_other_pairs_Å": {"Ge–Ge": 3.25, "Si–Si": 3.25}, "lowest_mixture_of_other_formulas": [{"formula": "Nb2GeC", "space_group": "P6_3/mmc", "share_of_atoms": 0.5, "formation_energy_eV_per_atom": -0.597, "structure_is_from": "the Materials Project"}, {"formula": "Nb10Si6C", "space_group": "P-31m", "share_of_atoms": 0.266, "formation_energy_eV_per_atom": -0.747, "structure_is_by_analogy": true}, {"formula": "Nb6C5", "space_group": "C2/m", "share_of_atoms": 0.172, "formation_energy_eV_per_atom": -0.699, "structure_is_from": "the Materials Project"}, {"formula": "SiC", "space_group": "P6_3mc", "share_of_atoms": 0.062, "formation_energy_eV_per_atom": -0.3, "structure_is_from": "the Materials Project"}], "energy_above_that_mixture_meV_per_atom": 34}, "notes_on_the_results": {"notes": ["Through its 3 C, each Nb shares edges with 3 Nb, and corners with 9 Nb (Nb–C–Nb 94 to 179°). That count leaves out Ge and Si.", "The formation energy is relative to bcc Nb, diamond Ge, diamond Si and graphite.", "No lower state came from starting with parallel spins."]}, "run_times": {"relaxation_and_ground_state": ["The learned potential PET-MAD, first guess at the structure, which DFT may not use (8 atoms): 8 s on 4 vCPUs (AMD EPYC).", "r²SCAN single point, 5 runs (8 atoms): from 10 s (363 k-points, light settings) to 21 s (900 k-points) on 4 vCPUs (Intel Xeon), summing to 70 s.", "r²SCAN relaxation (8 atoms, 432 k-points, 5 steps): 19 s on 4 vCPUs (Intel Xeon).", "r²SCAN relaxation (8 atoms, 900 k-points, 6 steps): 23 s on 16 vCPUs (Intel Xeon).", "r²SCAN single point with band energies (8 atoms, 576 k-points, bands at 184 k-points): 27 s on 4 vCPUs (Intel Xeon).", "Together these used 14 vCPU-minutes."]}}